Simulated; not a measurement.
{"material": "amorphous Hf₃₅Ta₂₄Si₂₂La₁₉ oxide", "family": "amorphous high-κ oxides", "design": {"base": "Hf", "second": "Si", "second_percent": 22, "third": "La", "third_percent": 19, "fourth": "Ta", "fourth_percent": 24, "nitrogen": 0}, "nominal_atomic_percent": {"Hf": 11.57, "La": 6.28, "O": 66.94, "Si": 7.27, "Ta": 7.93}, "method": "One cell of this glass, which learned potentials quenched from the melt and DFT then relaxed. One cell's values scatter about the glass's. Springs kept the hot anions from pairing. So fast a quench leaves more disorder than a real glass has, and the composition may really crystallise or unmix. VASP then calculated the cells in r²SCAN+rVV10 at one k-point, without spin. A cell counts as relaxed if no force is over 0.15 eV/Å. A learned potential proposes how the ions follow a strain or a field, and directions in which it slides are pinned. That can leave one cell's modulus a fifth too high. The moduli are Voigt's averages, an upper bound. Neighbours are counted within 1.32 times the cation's usual distance to its three nearest anions, and their means are over the cations. The mean bond length averages each kind of bond's median. The formation energy is from the elements' crystals and molecules, whose runs had their own cutoff and k-meshes, with no correction. The electrons' responses are plain r²SCAN's. The spectrum is of independent electrons on a finer mesh, with the empty bands raised by HSE06's shift. Tauc's line is fitted where α is 30,000 to 200,000 per cm, and no gap is given where it ends well below the cells' lowest transitions. The index is at 633 nm, from ε∞ in a finite field, with that spectrum's dispersion.", "check_against_measurements": {"summary": "Against measurements on dense films and bulk glasses of oxides and oxynitrides, this method's mean error, and its root-mean-square error in a change, were: density 1% low and 5% (45 cases); Young's modulus 18% low and 21% (29 cases); index 1% high and 3% (34 cases); dielectric constant κ 3% low and 37% (76 cases); Tauc gap 13% low and 23% (31 cases, and 1 with no value). Over amorphous materials of all sorts, they were 1% high and 2% for 50 bond lengths, and 1% high and 13% for 53 coordination numbers. No formation energy or thermal conductivity was compared.", "properties": {"density": {"bar": "met", "least_change_taken_as_resolved": "12%"}, "Young's modulus": {"bar": "missed, with an error in a change of 21% (23% among films), against a bar of 11% and 64% for predicting no change", "least_change_taken_as_resolved": "26%"}, "refractive index": {"bar": "missed, with an error in a change of 4.1% among films, against a bar of 3.5% and 19% for predicting no change", "least_change_taken_as_resolved": "7%"}, "dielectric constant κ": {"bar": "missed, with an error in a change of 37% (45% among films), against a bar of 15% and 90% for predicting no change", "least_change_taken_as_resolved": "57%"}, "Tauc gap": {"bar": "missed, with an error in a change of 23%, against a bar of 9% and 39% for predicting no change", "least_change_taken_as_resolved": "26%"}, "mean bond length": {"bar": "missed, with an error in a change of 2.7% among films, against a bar of 2% and 22% for predicting no change", "least_change_taken_as_resolved": "4%"}, "mean coordination number": {"bar": "missed, with an error in a change of 13% (15% among films), against a bar of 10% and 69% for predicting no change", "least_change_taken_as_resolved": "17%"}}}, "atoms_in_the_cell": {"Hf": 11, "La": 6, "O": 65, "Si": 7, "Ta": 8}, "density_g_per_cm3": 6.869, "youngs_modulus_gpa": 90.105, "mean_coordination": 5.781, "mean_bond_length_angstrom": 2.086, "formation_energy_ev_per_atom": -3.389, "static_dielectric_constant": 16.401, "refractive_index": 1.951, "tauc_gap_ev": 5.197, "bulk_modulus_gpa": 81.164, "shear_modulus_gpa": 34.261, "electronic_dielectric_constant": 3.698, "hse06_gap_between_levels_at_gamma_ev": 4.917, "failures": [], "structure_from_the_learned_potential": {"cubic_cell_side_angstrom": 11.042, "positions_angstrom": {"Hf": [[9.29, 0.418, 0.784], [10.915, 10.88, 5.61], [5.673, 2.95, 4.228], [7.568, 0.003, 4.203], [2.002, 4.086, 3.682], [0.663, 10.468, 9.807], [1.024, 7.772, 4.69], [10.596, 3.161, 10.642], [0.45, 9.288, 1.884], [3.651, 7.601, 3.083], [0.45, 7.617, 7.823]], "La": [[3.833, 10.657, 5.052], [7.771, 8.945, 7.195], [6.425, 5.422, 1.779], [10.889, 4.211, 6.908], [5.7, 2.349, 8.025], [8.606, 7.968, 10.662]], "O": [[7.741, 10.029, 0.703], [6.426, 4.939, 4.057], [6.842, 6.252, 10.407], [1.509, 8.861, 9.094], [10.652, 4.989, 0.591], [3.874, 3.568, 3.803], [2.504, 7.308, 7.493], [0.449, 9.033, 6.295], [4.286, 6.619, 1.395], [10.321, 10.675, 8.193], [7.668, 0.979, 7.599], [7.587, 7.223, 5.192], [8.648, 0.766, 2.66], [9.523, 7.957, 8.415], [1.501, 2.674, 2.306], [6.268, 9.489, 5.255], [2.216, 0.344, 3.493], [1.792, 8.095, 2.514], [10.278, 9.746, 0.148], [5.352, 7.785, 7.946], [7.734, 9.24, 3.296], [0.17, 0.361, 1.782], [9.033, 4.639, 5.669], [8.908, 10.574, 5.612], [6.422, 2.851, 10.346], [8.111, 0.814, 10.14], [0.105, 9.612, 3.895], [7.971, 2.374, 4.351], [2.331, 6.049, 3.832], [3.974, 1.948, 6.205], [4.187, 9.475, 2.169], [2.044, 5.845, 0.374], [4.032, 6.527, 9.802], [8.532, 4.395, 2.593], [2.971, 8.477, 4.782], [9.646, 3.235, 8.895], [10.251, 1.798, 6.727], [1.677, 0.695, 6.169], [5.662, 7.465, 3.461], [4.037, 9.285, 10.171], [10.511, 6.996, 3.55], [7.238, 6.014, 7.516], [2.008, 2.774, 7.865], [10.542, 1.189, 10.206], [3.955, 2.403, 9.671], [1.653, 3.307, 5.495], [2.102, 0.685, 9.449], [1.874, 9.994, 0.543], [5.571, 0.303, 10.888], [0.329, 6.097, 9.348], [10.86, 1.537, 4.003], [3.784, 9.974, 7.338], [5.766, 0.921, 4.286], [1.463, 3.196, 10.299], [10.907, 7.363, 0.784], [9.583, 2.499, 1.218], [0.367, 6.4, 6.183], [3.674, 1.207, 1.047], [7.07, 9.518, 9.343], [5.923, 2.933, 2.091], [4.3, 4.353, 0.409], [10.787, 4.244, 3.416], [5.128, 4.528, 8.366], [8.417, 6.727, 1.681], [6.349, 3.639, 6.135]], "Si": [[1.064, 1.227, 2.865], [3.637, 5.824, 0.152], [6.985, 10.686, 10.45], [6.803, 8.297, 4.218], [2.386, 2.132, 6.396], [2.396, 2.257, 9.382], [0.566, 6.185, 10.927]], "Ta": [[3.59, 8.527, 8.395], [9.341, 1.287, 8.297], [7.346, 5.259, 5.734], [9.906, 5.772, 2.336], [9.365, 2.694, 3.203], [3.768, 10.392, 0.631], [5.03, 2.522, 0.418], [5.797, 6.123, 8.849]]}}, "structure_relaxed_by_dft": {"cubic_cell_side_angstrom": 10.983, "positions_angstrom": {"Hf": [[9.2, 0.392, 0.82], [10.895, 10.843, 5.676], [5.542, 2.901, 4.29], [7.536, 0.012, 4.228], [1.968, 4.107, 3.537], [0.651, 10.379, 9.828], [1.065, 7.74, 4.713], [10.544, 3.104, 10.628], [0.372, 9.167, 1.97], [3.671, 7.555, 3.076], [0.459, 7.563, 7.809]], "La": [[3.814, 10.597, 4.954], [7.769, 8.864, 7.155], [6.367, 5.355, 1.802], [10.889, 4.172, 6.913], [5.694, 2.321, 8.018], [8.505, 7.908, 10.635]], "O": [[7.632, 9.971, 0.718], [6.324, 4.873, 4.086], [6.764, 6.192, 10.356], [1.519, 8.784, 9.087], [10.529, 4.942, 0.584], [3.831, 3.599, 3.613], [2.498, 7.282, 7.409], [0.474, 8.994, 6.334], [4.252, 6.573, 1.387], [10.274, 10.59, 8.169], [7.638, 0.959, 7.535], [7.62, 7.143, 5.127], [8.562, 0.787, 2.675], [9.482, 7.891, 8.431], [1.335, 2.697, 2.158], [6.274, 9.405, 5.206], [2.253, 0.487, 3.428], [1.857, 8.125, 2.487], [10.178, 9.654, 0.192], [5.3, 7.744, 7.894], [7.805, 9.199, 3.283], [0.102, 0.304, 1.826], [9.026, 4.55, 5.654], [8.901, 10.502, 5.615], [6.409, 2.85, 10.27], [8.064, 0.774, 10.061], [0.222, 9.628, 3.968], [7.887, 2.328, 4.391], [2.295, 6.058, 3.797], [4.038, 2.067, 5.948], [4.19, 9.459, 2.227], [2.005, 5.728, 0.433], [3.946, 6.472, 9.744], [8.49, 4.414, 2.668], [3.002, 8.415, 4.788], [9.583, 3.192, 8.884], [10.265, 1.775, 6.732], [1.76, 0.732, 6.081], [5.701, 7.419, 3.384], [4.006, 9.242, 10.147], [10.508, 7.175, 3.406], [7.187, 5.978, 7.473], [2.135, 2.792, 7.733], [10.476, 1.142, 10.211], [3.944, 2.344, 9.62], [1.662, 3.345, 5.368], [2.019, 0.69, 9.336], [1.824, 9.943, 0.582], [5.516, 0.334, 10.826], [0.362, 5.993, 9.271], [10.787, 1.587, 4.001], [3.775, 9.981, 7.306], [5.716, 0.876, 4.204], [1.437, 3.208, 10.137], [10.856, 7.285, 0.765], [9.46, 2.485, 1.234], [0.336, 6.368, 6.153], [3.606, 1.219, 1.041], [6.994, 9.444, 9.28], [5.913, 2.863, 2.098], [4.279, 4.296, 0.417], [10.755, 4.351, 3.394], [5.034, 4.493, 8.279], [8.335, 6.697, 1.686], [6.345, 3.582, 6.154]], "Si": [[1.011, 1.253, 2.824], [3.597, 5.754, 0.16], [6.91, 10.615, 10.385], [6.851, 8.233, 4.159], [2.447, 2.19, 6.236], [2.395, 2.246, 9.269], [0.551, 6.091, 10.858]], "Ta": [[3.556, 8.52, 8.352], [9.295, 1.262, 8.285], [7.331, 5.194, 5.713], [9.875, 5.798, 2.328], [9.266, 2.691, 3.222], [3.708, 10.343, 0.677], [5.03, 2.469, 0.433], [5.717, 6.075, 8.795]]}}, "run_times": ["melt and quench on the learned potential PET-MAD-S 1.6 (with VASP's single points, to correct its pressure), 6 runs (97 to 102 atoms): 10,014 to 11,877 s each on 4 vCPUs (AMD EPYC).", "r²SCAN+rVV10 relaxation in VASP, 6 runs (97 to 102 atoms): 591 to 5,777 s each on 16 vCPUs (AMD EPYC, Intel Xeon).", "r²SCAN response to a field in VASP, 4 runs (97 to 102 atoms): 2,281 to 3,308 s each on 16 vCPUs (AMD EPYC).", "r²SCAN+rVV10 force constants in VASP, 4 runs (97 to 102 atoms): 894 to 2,264 s each on 16 vCPUs (AMD EPYC, Intel Xeon).", "r²SCAN+rVV10 elastic constants in VASP, 5 runs (97 to 102 atoms): 1,307 to 1,765 s each on 16 vCPUs (AMD EPYC, Intel Xeon).", "HSE06 levels in VASP, 4 runs (97 to 102 atoms): 283 to 408 s each on 16 vCPUs (AMD EPYC, Intel Xeon).", "r²SCAN optical spectrum in VASP, 4 runs (97 to 102 atoms): 798 to 1,266 s each on 16 vCPUs (AMD EPYC, Intel Xeon).", "r²SCAN+rVV10 elastic constants in VASP, with no result: 1,466 s on 16 vCPUs (Intel Xeon)."]}